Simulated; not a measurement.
{"formula": "ScAg3Au12", "space_group": "P4/mmm", "property": "plasma frequency and Fermi velocity", "method": {"name": "r²SCAN", "program": "The DFT code and BoltzTraP2 26.3.1", "known_error": "In our tests on 28 metals, its plasma frequencies missed the measured ones by 13% in the median and were mostly too high, most of all in the magnets Fe and FeSn, at 1.7 and 2.6 times the measured."}, "notes": ["BoltzTraP2 interpolated the bands from 3312 irreducible k-points. The sums over the Fermi surface are at 300 K, without spin–orbit coupling. The plasma frequency is Drude's, unscreened. All electrons are taken to have one mean free path λ, which isn't calculated. Correlations that make electrons heavier are left out."], "values": {"plasma_frequency_eV": 5.79, "rms_fermi_velocity_1e5_m_per_s": 8.08, "resistivity_times_mean_free_path_1e-16_ohm_m2": 12.5, "lowest_plasma_frequency_eV": 5.02, "highest_plasma_frequency_eV": 6.14, "resistivity_times_mean_free_path_along_best_axis_1e-16_ohm_m2": 11.5, "resistivity_times_mean_free_path_along_worst_axis_1e-16_ohm_m2": 15.2}, "structure": {"cell": {"a": 4.146, "c": 16.365}, "sites": [["Sc", "1a", 0, 0, 0], ["Ag", "1b", 0, 0, 0.5], ["Ag", "2g", 0, 0, 0.2519], ["Au", "1c", 0.5, 0.5, 0], ["Au", "1d", 0.5, 0.5, 0.5], ["Au", "2h", 0.5, 0.5, 0.251], ["Au", "4i", 0, 0.5, 0.1246], ["Au", "4i", 0, 0.5, 0.3757]], "relaxed_in": "r²SCAN", "starting_structure": "a calculated one from the Alexandria database"}, "ground_state": {"method": "r²SCAN", "program": "dft", "energy_above_hull_meV_per_atom": 33, "magnetic_order": "none"}, "notes_on_the_results": {"notes": ["The plasma frequency is 6.14 eV in the ab plane and 5.02 along c, with a root mean square of 5.79. On their own k-mesh, these sums have 0.35 states per eV and atom at the Fermi level.", "The resistivity times λ is 11.5 × 10⁻¹⁶ Ω m² in the ab plane and 15.2 along c, with a harmonic mean of 12.5."]}, "run_times": {"this_property": ["r²SCAN single point with band energies, 18 runs (16 atoms, 196 k-points): from 12 s (bands at 84 k-points) to 1.7 min (bands at 320 k-points) on 16 vCPUs, summing to 13 min.", "BoltzTraP2, band interpolation and Boltzmann transport, 5 runs (16 atoms): from 13 s (10 bands, 40 irreducible k-points) to 27 s (11 bands, 1,224 irreducible k-points) on 4 vCPUs (Intel Xeon), summing to 82 s.", "BoltzTraP2, band interpolation and Boltzmann transport (16 atoms, 11 bands, 3,312 irreducible k-points): 2.0 min on 32 vCPUs (AMD EPYC).", "Together these used 4.6 vCPU-hours."]}}